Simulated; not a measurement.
{"formula": "SrIn4Sn", "space_group": "P6/mmm", "property": "Bader charges", "method": {"name": "r²SCAN, with Bader's analysis of the density", "program": "our DFT code", "known_error": "In our tests on over 100 crystals, our DFT code's and VASP's mean charges of an element differed by 0.01 e in the median, and by about 0.3 e at most, in perchlorates, where our DFT code's match a calculation with all the electrons."}, "notes": ["A Bader charge is not an oxidation state: in a salt it's usually smaller, and in an alloy it also counts how the atoms share the space.", "Our own script averages the atoms' charges, and gives any maximum of the density on a bond between two like atoms of a non-metal or metalloid to those atoms.", "Electrons between the atoms, as in an electride, count as an atom's unless the density has a maximum there.", "The values leave out spin–orbit coupling.", "The remaining notes are on the crystal's structure and ground state.", "r²SCAN puts grey tin, the reference for Sn, about 0.1 eV per atom too far below white tin, the metal (against the real difference in Mehl et al., arXiv:2010.07168). So a metal's formation energy can be about 0.1 eV too high for each Sn atom, as our fit to measured intermetallics also finds, with a wide scatter. That changes its energy above the hull only where elemental Sn is a competing phase."], "values": {"mean_charges_e": {"Sr": 1.34, "In": -0.26, "Sn": -0.28}, "mean_basin_volumes_Å3": {"Sr": 20.7, "In": 29.1, "Sn": 29.8}}, "structure": {"cell": {"a": 5.211, "c": 7.099}, "sites": [["Sr", "1a", 0, 0, 0], ["In", "4h", "1/3", "2/3", 0.2741], ["Sn", "1b", 0, 0, 0.5]], "relaxed_in": "r²SCAN", "starting_structure": "a calculated one from the Alexandria database"}, "ground_state": {"method": "r²SCAN", "program": "our DFT code", "energy_above_hull_meV_per_atom": 63, "magnetic_order": "none"}, "run_times": {"this_property": ["Our DFT code, r²SCAN single point with Bader charges (6 atoms, 700 k-points): 13 s on 4 vCPUs (AMD EPYC)."]}}